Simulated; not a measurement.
{"formula": "CdSe", "space_group": "P6_3mc", "property": "surface energy and band edges", "of": {"face": "(1 0 -1 0)", "termination": "half a plane of Cd2Se2, with CdSe at 1.25 Å beneath it as cut"}, "method": {"name": "r²SCAN+rVV10 on a slab, with HSE06 for the band edges that are marked so", "program": "dft", "known_error": "In our tests on ten faces, ionisation energies were on average 0.4 eV off in HSE06 and 0.8 in r²SCAN, and up to 1.1 and 1.7 too low (MgO), and seven faces' affinities 0.3 and 0.4 eV off on average, and up to 0.9 and 1.2; the surface energy is untested."}, "notes": ["The cut leaves half of one plane on each side, and a face that ends in a whole plane can have very different values.", "The cut breaks 9.9 Cd–Se (2.64 Å) bonds per nm², for the two new faces together.", "The slab is bare and stoichiometric. A learned potential (PET-OMat) chose its cut and starting positions, from which r²SCAN+rVV10 relaxed it, with its middle held. A reconstruction may have been missed.", "The remaining notes are on the crystal's structure and ground state.", "A crystal with this formula and space group has been made, but this one began from another, predicted structure, and needn't have the same arrangement of atoms."], "caution": "Some of these results are doubtful; see the notes after them.", "values": {"surface_energy_J_per_m2": 0.57, "ionisation_energy_eV": 6.1, "electron_affinity_eV": 5.05, "ionisation_energy_hse06_eV": 6.39, "electron_affinity_hse06_eV": 4.84, "gap_at_face_eV": 1.05, "tensile_surface_stress_averaged_over_directions_N_per_m": 0.3, "outer_atoms_move_out_from_slab_middle_A": {"Cd": -0.66, "Se": 0.19}}, "measured": ["Measured on CdSe (wurtzite, P63mc): electron affinity 4.95 eV (300 K).", "Measured on CdSe (hexagonal, P63mc): electron affinity 4.95 eV.", "Measured on CdSe (wurtzite, P63mc): ionisation energy 6.62 eV (photothreshold).", "Measured on CdSe (phase not stated): ionisation energy 6.62 eV (photothreshold)."], "structure": {"cell": {"a": 4.316, "c": 14.081}, "sites": [["Cd", "2a", 0, 0, 0], ["Cd", "2b", "1/3", "2/3", 0.2501], ["Se", "2a", 0, 0, 0.1877], ["Se", "2b", "1/3", "2/3", 0.4379]], "relaxed_in": "r²SCAN+rVV10", "starting_structure": "a calculated one from the Open Quantum Materials Database", "slab": {"atoms": 40, "thickness_A": 18.7, "surface_cell": {"a": 4.32, "b": 14.08, "gamma": 90.0}}}, "ground_state": {"method": "r²SCAN+rVV10", "program": "dft", "energy_above_hull_meV_per_atom": 0, "magnetic_order": "none"}, "notes_on_the_results": {"notes": ["Relaxing forms new Cd–Se bonds of 2.58 Å in place of severed ones.", "It moves Cd atoms by up to 1.9 Å, so the values are of a face that has rearranged, and may no longer end as it was cut.", "Another cut of this face gives 0.53 J/m².", "The remaining notes are on the crystal's structure and ground state.", "At its size, the gap in r²SCAN+rVV10 is typically 20 to 40% too narrow, by our tests, and can be under half the real one."]}, "run_times": {"this_property": ["The learned potential PET-OMat, first guess at the structure, which DFT may not use (8 atoms): 6 s on 4 vCPUs (AMD EPYC).", "The learned potential PET-OMat, screening and relaxations of candidate slabs, 3 runs (at most 128 atoms): from 45 s (1 face) to 3.6 min (14 faces) on 16 vCPUs, summing to 5.4 min.", "r²SCAN+rVV10 relaxation in a fixed cell, 9 runs (cell with vacuum): from 36 s (24 atoms, 8 k-points, 5 steps) to 1.9 min (40 atoms, 27 k-points, 2 steps) on 16 vCPUs (AMD EPYC), summing to 11 min.", "r²SCAN+rVV10 single point, 13 runs: from 27 s (24 atoms, 10 k-points, cell with vacuum) to 7.6 min (80 atoms, 28 k-points, cell with vacuum) on 16 vCPUs (AMD EPYC), summing to 24 min.", "r²SCAN+rVV10 single point, 9 runs: from 20 s (8 atoms, 72 k-points) to 94 s (24 atoms, 10 k-points, cell with vacuum) on 4 vCPUs (AMD EPYC), summing to 6.6 min.", "r²SCAN+rVV10 single point with band energies, 4 runs (cell with vacuum): from 1.7 min (40 atoms, 10 k-points, bands at 21 k-points) to 5.4 min (40 atoms, 52 k-points, bands at 24 k-points) on 16 vCPUs (AMD EPYC), summing to 12 min.", "r²SCAN+rVV10 single point with band energies, 2 runs (8 atoms, bands at 1 k-point): 12 s (98 k-points) and 13 s (50 k-points) on 4 vCPUs (AMD EPYC).", "HSE06 single point (8 atoms, 98 k-points): 25 s on 16 vCPUs (AMD EPYC).", "HSE06 single point, 4 runs (cell with vacuum): from 5.5 min (24 atoms, 3 k-points) to 29 min (24 atoms, 10 k-points) on 16 vCPUs (AMD EPYC), summing to 58 min.", "Together these used 30 vCPU-hours.", "These runs were for 5 cuts of its faces together."]}}